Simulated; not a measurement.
{"formula": "Ba2In4Ga3Bi", "space_group": "P-4m2", "property": "orbital make-up of the electronic states", "method": {"name": "r²SCAN, with Löwdin's projections of the states", "program": "our DFT code", "known_error": "In our tests on 61 crystals, our DFT code and VASP agreed within 0.05 eV on a centre and 1 point on a share nine times in ten, but another choice of orbitals often changes a share by 10 to 60% of itself, and typically moves a centre by 0.1 eV, or by 0.3 for an early metal's d and 0.7 for a metal's p."}, "notes": ["Our DFT code projects the states on free atoms' orbitals, made orthogonal by Löwdin's method, and our own script averages over energy, so counts and shares are approximate.", "A shell's centre is the mean energy of the middle 80% of its filled states, over all its element's atoms, and its marks are the means around their 10% and 90% points. Its count includes its share of the bonds, so a formally empty shell has one too.", "Energies are from the Fermi level, and states are counted down to −17 eV. A shell may have gaps between its marks, so its centre is a mean and needn't be a level. Weight in a distant band can pull a mark far out, and the centre too.", "Densities of states are of both spins, and are converged to about 5%, except beside narrow peaks and in dips. Those at the Fermi level are averaged over about 0.1 eV, so beside a steep edge they take in its tail.", "The rest of the states lies in shells that aren't named, such as most elements' outer s, or in no orbital, as between the atoms. Most metals' empty p shells aren't projected on, so their neighbours' counts and shares take in part of that weight.", "The empty d shell of Ba is projected on for the shares, and not for the counts.", "The d shell of Ba is wide enough to take in part of the neighbours' states, so its weight at the Fermi level can be too high.", "These states are calculated without spin–orbit coupling, which would split Ba 5p, Bi 6p and In 5p."], "structure": {"cell": {"a": 5.041, "c": 11.24}, "sites": [["Ba", "2g", 0, 0.5, 0.2452], ["In", "1a", 0, 0, 0], ["In", "1b", 0.5, 0.5, 0], ["In", "2g", 0, 0.5, 0.6397], ["Ga", "1c", 0.5, 0.5, 0.5], ["Ga", "2g", 0, 0.5, 0.8787], ["Bi", "1d", 0, 0, 0.5]], "relaxed_in": "r²SCAN", "starting_structure": "a calculated one from the Alexandria database"}, "values": {"filled_shells": {"Ba 5p": {"electrons_per_atom": 6.0, "centre_eV": -14.45, "lower_mark_eV": -14.6, "upper_mark_eV": -14.2}, "In 5s": {"electrons_per_atom": 1.2, "centre_eV": -5.7, "lower_mark_eV": -8.8, "upper_mark_eV": -1.9}, "In 5p": {"electrons_per_atom": 2.1, "centre_eV": -3.3, "lower_mark_eV": null, "upper_mark_eV": -0.7}, "Ga 4s": {"electrons_per_atom": 1.2, "centre_eV": -6.24, "lower_mark_eV": -8.6, "upper_mark_eV": -2.4}, "Ga 4p": {"electrons_per_atom": 2.3, "centre_eV": -2.84, "lower_mark_eV": -7.4, "upper_mark_eV": -0.6}, "Bi 6s": {"electrons_per_atom": 1.7, "centre_eV": -11.18, "lower_mark_eV": -12.5, "upper_mark_eV": -4.3}, "Bi 6p": {"electrons_per_atom": 3.4, "centre_eV": -3.34, "lower_mark_eV": -7.0, "upper_mark_eV": -1.1}}, "states_at_the_fermi_level_per_eV_per_atom": 0.32, "mean_states_per_eV_per_atom_in_ranges_from_the_fermi_level": {"−1.5 to 0 eV": 0.37, "−0.3 to 0 eV": 0.31, "0 to 0.3 eV": 0.32, "0 to 1.5 eV": 0.5}, "shares_at_the_fermi_level_percent": {"In 5p": 32, "Ga 4p": 26, "Ba 5d": 14, "In 5s": 10, "Bi 6p": 7, "Ga 4s": 4, "Bi 6s": 2, "the rest": 4}, "states_at_the_fermi_level_per_eV_per_atom_of_its_element": {"Ba 5d": 0.22, "In 5s": 0.078, "In 5p": 0.26, "Ga 4s": 0.046, "Ga 4p": 0.28, "Bi 6s": 0.067, "Bi 6p": 0.23}}, "ground_state": {"method": "r²SCAN", "program": "our DFT code", "energy_above_hull_meV_per_atom": 80, "magnetic_order": "none"}, "notes_on_the_results": {"notes": ["Part of In 5p lies far down, among the s bands, which pull its lower mark down to −9.1 eV, so that isn't given as a value.", "Within 1.5 eV of the Fermi level the density of states, per eV and atom and averaged over about 0.1 eV, is highest (0.69) at +0.85 eV. Within 1.5 eV of the Fermi level it is lowest (0.25) at −0.30 eV."]}, "run_times": {"this_property": ["Our DFT code, r²SCAN single point with density of states, 2 runs (10 atoms, 196 k-points, 1,014-point k-mesh for the density of states): 34 to 42 s each on 16 vCPUs (AMD EPYC).", "Of these, the runs added for the analysis of the shells (methods run: r²SCAN) used 9.1 vCPU-minutes.", "Of these, the runs added for the analysis of the Fermi level (methods run: r²SCAN) used 11 vCPU-minutes.", "A calculation may also rest on runs that weren't added for it."]}}